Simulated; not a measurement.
{"formula": "Cu2C5NH4SBr", "space_group": "Pc", "property": "infrared spectrum", "method": {"name": "r²SCAN, from the harmonic vibrations at Γ and the Born charges", "program": "dft", "known_error": "In our tests of r²SCAN on 200 measured infrared and Raman lines of 41 crystals, half of the frequencies were within 1.6% and nine in ten within 7%, soft ones worst, but no intensity was compared with a measurement."}, "notes": ["By symmetry, the optical modes are 40A′ + 41A″, seen in both Raman and infrared spectra.", "Only a few kinds of bond are examined in naming a mode's motion, so it may also stretch others.", "The lines are at their harmonic, transverse frequencies. Stability away from Γ wasn't calculated. Intensities are areas, averaged over directions and for a mole of the formula as it's written. A relative one has the largest as 100. Brackets give the direction of the field that is absorbed. Only the main shares of the kinetic energy are given.", "Harmonic stretches of bonds to H lie several per cent above the real ones.", "The remaining notes are on the crystal's structure and ground state.", "r²SCAN binds monovalent Cu in halides too weakly against divalent Cu and the metal, by 0.3 to 0.5 eV for each Cu atom in our tests against measurement. So it makes the real CuCl, CuBr and CuI unstable, and halides with less Cu too stable.", "r²SCAN puts Cu's and Ag's filled d levels too high, so such a compound's gap is typically 0.6 to 1.1 eV too narrow, and can close."], "values": {"infrared_active_lines": 81, "strongest_line_cm-1": 1610, "its_intensity_km_per_mol": 491, "total_intensity_km_per_mol": 1324, "highest_polar_longitudinal_frequency_cm-1": 3186, "lines": [{"frequency_cm-1": 35, "symmetry": "A″ (∥ b)", "relative_intensity": 0, "raman_active": true, "kinetic_energy": "Cu 56%, Br 22%"}, {"frequency_cm-1": 44, "symmetry": "A′ (⊥ b)", "relative_intensity": 0, "raman_active": true, "kinetic_energy": "Cu 73%"}, {"frequency_cm-1": 44, "symmetry": "A″ (∥ b)", "relative_intensity": 0, "raman_active": true, "kinetic_energy": "Cu 65%, S 22%"}, {"frequency_cm-1": 48, "symmetry": "A′ (⊥ b)", "relative_intensity": 0, "raman_active": true, "kinetic_energy": "Cu 52%, C 24%"}, {"frequency_cm-1": 66, "symmetry": "A″ (∥ b)", "relative_intensity": 0, "raman_active": true, "kinetic_energy": "Cu 36%, Br 31%, C 18%"}, {"frequency_cm-1": 70, "symmetry": "A′ (⊥ b)", "relative_intensity": 1, "raman_active": true, "kinetic_energy": "Br 79%, Cu 18%"}, {"frequency_cm-1": 80, "symmetry": "A″ (∥ b)", "relative_intensity": 0, "raman_active": true, "kinetic_energy": "C 52%, Br 19%", "motion": "turns C₅H₄N groups"}, {"frequency_cm-1": 82, "symmetry": "A′ (⊥ b)", "relative_intensity": 0, "raman_active": true, "kinetic_energy": "Cu 57%, C 31%"}, {"frequency_cm-1": 82, "symmetry": "A″ (∥ b)", "relative_intensity": 0, "raman_active": true, "kinetic_energy": "Cu 73%, Br 20%"}, {"frequency_cm-1": 86, "symmetry": "A″ (∥ b)", "relative_intensity": 0, "raman_active": true, "kinetic_energy": "Br 38%, Cu 27%, C 26%"}, {"frequency_cm-1": 88, "symmetry": "A′ (⊥ b)", "relative_intensity": 3, "raman_active": true, "kinetic_energy": "Cu 52%, Br 35%"}, {"frequency_cm-1": 92, "symmetry": "A″ (∥ b)", "relative_intensity": 0, "raman_active": true, "kinetic_energy": "C 54%, Cu 24%", "motion": "shifts C₅H₄N groups"}, {"frequency_cm-1": 94, "symmetry": "A′ (⊥ b)", "relative_intensity": 2, "raman_active": true, "kinetic_energy": "Br 34%, C 26%, Cu 26%"}, {"frequency_cm-1": 102, "symmetry": "A′ (⊥ b)", "relative_intensity": 0, "raman_active": true, "kinetic_energy": "C 77%, H 20%", "motion": "turns C₅H₄N groups"}, {"frequency_cm-1": 108, "symmetry": "A″ (∥ b)", "relative_intensity": 0, "raman_active": true, "kinetic_energy": "Cu 50%, Br 33%"}, {"frequency_cm-1": 114, "symmetry": "A″ (∥ b)", "relative_intensity": 0, "raman_active": true, "kinetic_energy": "Br 46%, Cu 26%, C 18%"}, {"frequency_cm-1": 134, "symmetry": "A′ (⊥ b)", "relative_intensity": 4, "raman_active": true, "kinetic_energy": "Cu 71%, Br 24%"}, {"frequency_cm-1": 145, "symmetry": "A′ (⊥ b)", "relative_intensity": 0, "raman_active": true, "kinetic_energy": "C 45%, Cu 21%, N 15%", "motion": "shifts C₅H₄N groups"}, {"frequency_cm-1": 150, "symmetry": "A″ (∥ b)", "relative_intensity": 0, "raman_active": true, "kinetic_energy": "Cu 41%, C 35%"}, {"frequency_cm-1": 187, "symmetry": "A″ (∥ b)", "relative_intensity": 0, "raman_active": true, "kinetic_energy": "Br 39%, Cu 24%, S 16%"}, {"frequency_cm-1": 191, "symmetry": "A′ (⊥ b)", "relative_intensity": 6, "raman_active": true, "kinetic_energy": "Br 51%, Cu 39%"}, {"frequency_cm-1": 200, "symmetry": "A′ (⊥ b)", "relative_intensity": 2, "raman_active": true, "kinetic_energy": "C 34%, S 23%, Cu 23%"}, {"frequency_cm-1": 207, "symmetry": "A″ (∥ b)", "relative_intensity": 1, "raman_active": true, "kinetic_energy": "C 32%, Cu 29%"}, {"frequency_cm-1": 220, "symmetry": "A′ (⊥ b)", "relative_intensity": 0, "raman_active": true, "kinetic_energy": "C 48%, N 24%", "motion": "turns C₅H₄N groups"}, {"frequency_cm-1": 224, "symmetry": "A″ (∥ b)", "relative_intensity": 1, "raman_active": true, "kinetic_energy": "C 42%, Cu 18%, N 18%", "motion": "turns C₅H₄N groups"}, {"frequency_cm-1": 254, "symmetry": "A′ (⊥ b)", "relative_intensity": 0, "raman_active": true, "kinetic_energy": "Cu 40%, C 37%"}, {"frequency_cm-1": 255, "symmetry": "A″ (∥ b)", "relative_intensity": 0, "raman_active": true, "kinetic_energy": "Cu 42%, C 36%"}, {"frequency_cm-1": 321, "symmetry": "A″ (∥ b)", "relative_intensity": 0, "raman_active": true, "kinetic_energy": "S 55%, Cu 20%, C 17%"}, {"frequency_cm-1": 321, "symmetry": "A′ (⊥ b)", "relative_intensity": 1, "raman_active": true, "kinetic_energy": "S 56%, Cu 21%, C 15%"}, {"frequency_cm-1": 387, "symmetry": "A″ (∥ b)", "relative_intensity": 0, "raman_active": true, "kinetic_energy": "S 44%, C 33%"}, {"frequency_cm-1": 388, "symmetry": "A′ (⊥ b)", "relative_intensity": 0, "raman_active": true, "kinetic_energy": "S 44%, C 33%"}, {"frequency_cm-1": 391, "symmetry": "A′ (⊥ b)", "relative_intensity": 0, "raman_active": true, "kinetic_energy": "C 53%, H 22%, S 20%", "motion": "bends C₅H₄N groups"}, {"frequency_cm-1": 393, "symmetry": "A″ (∥ b)", "relative_intensity": 0, "raman_active": true, "kinetic_energy": "C 53%, H 22%, S 21%", "motion": "bends C₅H₄N groups"}, {"frequency_cm-1": 458, "symmetry": "A″ (∥ b)", "relative_intensity": 0, "raman_active": true, "kinetic_energy": "S 59%, C 24%"}, {"frequency_cm-1": 458, "symmetry": "A′ (⊥ b)", "relative_intensity": 0, "raman_active": true, "kinetic_energy": "S 59%, C 24%"}, {"frequency_cm-1": 499, "symmetry": "A′ (⊥ b)", "relative_intensity": 15, "raman_active": true, "kinetic_energy": "C 52%, H 23%, N 21%", "motion": "bends C₅H₄N groups"}, {"frequency_cm-1": 503, "symmetry": "A″ (∥ b)", "relative_intensity": 0, "raman_active": true, "kinetic_energy": "C 53%, H 22%, N 22%", "motion": "bends C₅H₄N groups"}, {"frequency_cm-1": 674, "symmetry": "A′ (⊥ b)", "relative_intensity": 0, "raman_active": true, "kinetic_energy": "C 90%", "motion": "bends C₅H₄N groups"}, {"frequency_cm-1": 674, "symmetry": "A″ (∥ b)", "relative_intensity": 0, "raman_active": true, "kinetic_energy": "C 90%", "motion": "bends C₅H₄N groups"}, {"frequency_cm-1": 724, "symmetry": "A′ (⊥ b)", "relative_intensity": 2, "raman_active": true, "kinetic_energy": "C 68%, N 17%", "motion": "bends C₅H₄N groups"}, {"frequency_cm-1": 724, "symmetry": "A″ (∥ b)", "relative_intensity": 10, "raman_active": true, "kinetic_energy": "C 68%, N 17%", "motion": "bends C₅H₄N groups"}, {"frequency_cm-1": 739, "symmetry": "A′ (⊥ b)", "relative_intensity": 0, "raman_active": true, "kinetic_energy": "C 65%, N 20%, H 16%", "motion": "bends C₅H₄N groups"}, {"frequency_cm-1": 739, "symmetry": "A″ (∥ b)", "relative_intensity": 1, "raman_active": true, "kinetic_energy": "C 65%, N 19%, H 16%", "motion": "bends C₅H₄N groups"}, {"frequency_cm-1": 822, "symmetry": "A′ (⊥ b)", "relative_intensity": 11, "raman_active": true, "kinetic_energy": "H 71%, C 25%", "motion": "bends C₅H₄N groups"}, {"frequency_cm-1": 831, "symmetry": "A″ (∥ b)", "relative_intensity": 0, "raman_active": true, "kinetic_energy": "H 73%, C 24%", "motion": "bends C₅H₄N groups"}, {"frequency_cm-1": 868, "symmetry": "A″ (∥ b)", "relative_intensity": 0, "raman_active": true, "kinetic_energy": "H 79%, C 21%", "motion": "bends C₅H₄N groups"}, {"frequency_cm-1": 878, "symmetry": "A′ (⊥ b)", "relative_intensity": 0, "raman_active": true, "kinetic_energy": "H 79%, C 21%", "motion": "bends C₅H₄N groups"}, {"frequency_cm-1": 977, "symmetry": "A′ (⊥ b)", "relative_intensity": 0, "raman_active": true, "kinetic_energy": "H 76%, C 24%", "motion": "bends C₅H₄N groups"}, {"frequency_cm-1": 978, "symmetry": "A″ (∥ b)", "relative_intensity": 0, "raman_active": true, "kinetic_energy": "H 76%, C 24%", "motion": "bends C₅H₄N groups"}, {"frequency_cm-1": 992, "symmetry": "A′ (⊥ b)", "relative_intensity": 0, "raman_active": true, "kinetic_energy": "H 68%, C 32%", "motion": "bends C₅H₄N groups"}, {"frequency_cm-1": 992, "symmetry": "A″ (∥ b)", "relative_intensity": 0, "raman_active": true, "kinetic_energy": "H 68%, C 32%", "motion": "bends C₅H₄N groups"}, {"frequency_cm-1": 1032, "symmetry": "A′ (⊥ b)", "relative_intensity": 0, "raman_active": true, "kinetic_energy": "C 52%, N 43%"}, {"frequency_cm-1": 1033, "symmetry": "A″ (∥ b)", "relative_intensity": 5, "raman_active": true, "kinetic_energy": "C 52%, N 43%"}, {"frequency_cm-1": 1077, "symmetry": "A″ (∥ b)", "relative_intensity": 4, "raman_active": true, "kinetic_energy": "C 59%, H 37%", "motion": "bends C₅H₄N groups"}, {"frequency_cm-1": 1081, "symmetry": "A′ (⊥ b)", "relative_intensity": 0, "raman_active": true, "kinetic_energy": "C 59%, H 38%", "motion": "bends C₅H₄N groups"}, {"frequency_cm-1": 1107, "symmetry": "A″ (∥ b)", "relative_intensity": 13, "raman_active": true, "kinetic_energy": "C 57%, H 36%", "motion": "bends C₅H₄N groups"}, {"frequency_cm-1": 1109, "symmetry": "A′ (⊥ b)", "relative_intensity": 1, "raman_active": true, "kinetic_energy": "C 62%, H 31%", "motion": "bends C₅H₄N groups"}, {"frequency_cm-1": 1113, "symmetry": "A′ (⊥ b)", "relative_intensity": 2, "raman_active": true, "kinetic_energy": "H 53%, C 37%", "motion": "bends C₅H₄N groups"}, {"frequency_cm-1": 1115, "symmetry": "A″ (∥ b)", "relative_intensity": 3, "raman_active": true, "kinetic_energy": "H 50%, C 41%", "motion": "bends C₅H₄N groups"}, {"frequency_cm-1": 1236, "symmetry": "A′ (⊥ b)", "relative_intensity": 2, "raman_active": true, "kinetic_energy": "H 78%, C 22%", "motion": "bends C₅H₄N groups"}, {"frequency_cm-1": 1238, "symmetry": "A″ (∥ b)", "relative_intensity": 2, "raman_active": true, "kinetic_energy": "H 77%, C 22%", "motion": "bends C₅H₄N groups"}, {"frequency_cm-1": 1293, "symmetry": "A′ (⊥ b)", "relative_intensity": 0, "raman_active": true, "kinetic_energy": "C 64%, N 20%, H 16%"}, {"frequency_cm-1": 1293, "symmetry": "A″ (∥ b)", "relative_intensity": 0, "raman_active": true, "kinetic_energy": "C 64%, N 20%, H 15%"}, {"frequency_cm-1": 1344, "symmetry": "A′ (⊥ b)", "relative_intensity": 0, "raman_active": true, "kinetic_energy": "H 63%, C 24%", "motion": "bends C₅H₄N groups"}, {"frequency_cm-1": 1345, "symmetry": "A″ (∥ b)", "relative_intensity": 0, "raman_active": true, "kinetic_energy": "H 64%, C 24%", "motion": "bends C₅H₄N groups"}, {"frequency_cm-1": 1443, "symmetry": "A″ (∥ b)", "relative_intensity": 1, "raman_active": true, "kinetic_energy": "C 54%, H 40%", "motion": "stretches C–C"}, {"frequency_cm-1": 1444, "symmetry": "A′ (⊥ b)", "relative_intensity": 16, "raman_active": true, "kinetic_energy": "C 54%, H 40%", "motion": "stretches C–C"}, {"frequency_cm-1": 1497, "symmetry": "A″ (∥ b)", "relative_intensity": 28, "raman_active": true, "kinetic_energy": "C 50%, H 47%"}, {"frequency_cm-1": 1499, "symmetry": "A′ (⊥ b)", "relative_intensity": 2, "raman_active": true, "kinetic_energy": "C 49%, H 47%"}, {"frequency_cm-1": 1553, "symmetry": "A′ (⊥ b)", "relative_intensity": 4, "raman_active": true, "kinetic_energy": "C 79%", "motion": "stretches C–C"}, {"frequency_cm-1": 1554, "symmetry": "A″ (∥ b)", "relative_intensity": 0, "raman_active": true, "kinetic_energy": "C 79%", "motion": "stretches C–C"}, {"frequency_cm-1": 1610, "symmetry": "A″ (∥ b)", "relative_intensity": 100, "raman_active": true, "kinetic_energy": "C 81%", "motion": "stretches C–C"}, {"frequency_cm-1": 1611, "symmetry": "A′ (⊥ b)", "relative_intensity": 4, "raman_active": true, "kinetic_energy": "C 81%", "motion": "stretches C–C"}, {"frequency_cm-1": 3140, "symmetry": "A″ (∥ b)", "relative_intensity": 0, "raman_active": true, "kinetic_energy": "H 92%", "motion": "stretches C–H"}, {"frequency_cm-1": 3140, "symmetry": "A′ (⊥ b)", "relative_intensity": 0, "raman_active": true, "kinetic_energy": "H 92%", "motion": "stretches C–H"}, {"frequency_cm-1": 3174, "symmetry": "A″ (∥ b)", "relative_intensity": 2, "raman_active": true, "kinetic_energy": "H 92%", "motion": "stretches C–H"}, {"frequency_cm-1": 3174, "symmetry": "A′ (⊥ b)", "relative_intensity": 3, "raman_active": true, "kinetic_energy": "H 92%", "motion": "stretches C–H"}, {"frequency_cm-1": 3176, "symmetry": "A′ (⊥ b)", "relative_intensity": 0, "raman_active": true, "kinetic_energy": "H 92%", "motion": "stretches C–H"}, {"frequency_cm-1": 3176, "symmetry": "A″ (∥ b)", "relative_intensity": 1, "raman_active": true, "kinetic_energy": "H 92%", "motion": "stretches C–H"}, {"frequency_cm-1": 3186, "symmetry": "A′ (⊥ b)", "relative_intensity": 1, "raman_active": true, "kinetic_energy": "H 91%", "motion": "stretches C–H"}, {"frequency_cm-1": 3186, "symmetry": "A″ (∥ b)", "relative_intensity": 2, "raman_active": true, "kinetic_energy": "H 91%", "motion": "stretches C–H"}]}, "structure": {"cell": {"a": 3.937, "b": 7.891, "c": 11.72, "beta": 94.22}, "sites": [["N", "2a", 0, 0.2384, 0], ["H", "2a", 0.173, 0.3768, 0.3935], ["H", "2a", 0.2015, 0.315, 0.8509], ["H", "2a", 0.7372, 0.4905, 0.2074], ["H", "2a", 0.7903, 0.1913, 0.1537], ["Cu", "2a", 0.0133, 0.0076, 0.4692], ["Cu", "2a", 0.4612, 0.1301, 0.6661], ["C", "2a", 0.084, 0.4689, 0.453], ["C", "2a", 0.1012, 0.3596, 0.9293], ["C", "2a", 0.8431, 0.4577, 0.1276], ["C", "2a", 0.8717, 0.2898, 0.0976], ["C", "2a", 0.9552, 0.417, 0.5552], ["S", "2a", 0.946, 0.2024, 0.5991], ["Br", "2a", 0.4595, 0.0547, 0.328]], "relaxed_in": "r²SCAN", "starting_structure": "a measured one from the Crystallography Open Database"}, "ground_state": {"method": "r²SCAN", "program": "dft", "energy_above_hull_meV_per_atom": 233, "magnetic_order": "none"}, "notes_on_the_results": {"notes": ["The Born charges, as means over directions and each element's atoms, are −0.66 for N, 0.12 for H, 0.69 for Cu, 0.06 for C, −0.37 for S and −1.15 for Br. A line's dipole needn't follow from the mean Born charges, since their principal values run from −0.94 to −0.40 for N, from 0.18 to 1.25 for Cu, from −1.38 to 2.05 for C, from −1.16 to 0.18 for S and from −1.51 to −0.72 for Br."]}, "run_times": {"this_property": ["r²SCAN DFPT Γ-point phonons, permittivity and Born charges with their ground state (28 atoms, 48 k-points, further k-points of its own for the field's response): 3.0 min on 16 vCPUs (Intel Xeon)."]}}